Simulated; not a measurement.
{"formula": "SrNiRuB2", "space_group": "I-4m2", "property": "electric field gradients and quadrupole couplings", "method": {"name": "r²SCAN", "program": "our DFT code", "known_error": "In our tests on 74 crystals, 83 quadrupole couplings of various elements lay typically 10% from the measured ones, and within 25% four times in five, though small ones can be far off."}, "notes": ["The gradients are for atoms at rest. Vzz is the tensor's principal value of largest size. A coupling is the size of eQVzz/h, for the isotope's tabulated quadrupole moment Q (Stone, IAEA, INDC(NDS)-0833, 2021).", "The gradient at Ni is less sure than the known error says. In our repeats of gradients over 0.3 × 10²¹ V/m² that passed our other checks, our DFT code's and VASP's sizes differed by over a quarter at 17 of 48 sites of Ni and 12 of 44 of Ir, against 4% of all others."], "caution": "Some of these results are doubtful; see the notes after them.", "structure": {"cell": {"a": 3.745, "c": 10.732}, "sites": [["Sr", "2a", 0, 0, 0], ["Ni", "2c", 0, 0.5, 0.25], ["Ru", "2d", 0, 0.5, 0.75], ["B", "4e", 0, 0, 0.3263]], "relaxed_in": "r²SCAN", "starting_structure": "a guess, made by putting other elements into another crystal's structure, and relaxing or resizing it with learned potentials"}, "values": {"sites": {"Sr": {"Vzz_1e21_V_per_m2": -9.67, "asymmetry": 0.0, "isotope": "87Sr", "quadrupole_coupling_size_MHz": 71.3, "highest_NQR_line_MHz": 11.9}, "Ni": {"Vzz_1e21_V_per_m2": 1.79, "asymmetry": 0.0, "isotope": "61Ni", "quadrupole_coupling_size_MHz": 7.01, "highest_NQR_line_MHz": 3.5}, "Ru": {"Vzz_1e21_V_per_m2": 9.47, "asymmetry": 0.0, "isotope": "101Ru", "quadrupole_coupling_size_MHz": 105, "highest_NQR_line_MHz": 31.6}, "B": {"Vzz_1e21_V_per_m2": 1.16, "asymmetry": 0.78, "Vzz_axis": "along c", "isotope": "11B", "quadrupole_coupling_size_MHz": 1.14, "highest_NQR_line_MHz": 0.626}}}, "ground_state": {"method": "r²SCAN", "program": "our DFT code", "energy_above_hull_meV_per_atom": 0, "magnetic_order": "none"}, "notes_on_the_results": {"notes": ["By Löwdin's projections, B's p orbital along the axis of Vzz holds 0.77 electrons, and the two across it 0.88 each on average. These counts move charge from anions to cations, so they compare only between sites with like neighbours, and to about 0.03 electron. In our tests an imbalance of under 0.2 electron followed the gradient poorly.", "At Sr, Ni and Ru, a coarser mesh of k-points may change the gradient by up to a quarter, or by 0.04 × 10²¹ V/m² where it is small."]}, "run_times": {"this_property": ["Our DFT code, r²SCAN single point with electric field gradients (5 atoms, 6,561 k-points): 15 s on 16 vCPUs (AMD EPYC).", "Our DFT code, r²SCAN single point with electric field gradients (5 atoms, 2,304 k-points): 25 s on 4 vCPUs (AMD EPYC).", "Our DFT code, r²SCAN single point (5 atoms, 1,200 k-points): 19 s on 4 vCPUs (AMD EPYC).", "Together these used 6.9 vCPU-minutes."]}}